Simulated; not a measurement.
{"formula": "Cr2B", "space_group": "I4/mcm", "property": "optical response and colour of a metal", "method": {"name": "r²SCAN", "program": "dft", "known_error": "In our tests on 21 metals, its reflectance near 633 nm missed the measured one by 4 percentage points in the median, but by 19 to 28 in copper, TiN and AuAl₂, and in an earlier test by 38 in VN."}, "notes": ["The spectrum is that of independent particles, without local fields or spin–orbit coupling. The free electrons' damping isn't calculated, but taken as 0.1 eV. The transitions between bands are smeared by 0.1 eV, and their lifetimes, which would smooth peaks and dips, are left out.", "A reflectance is a flat surface's at normal incidence, and the colour is that of its mirror reflection in daylight. They and ε are means over polarisations. The film is free-standing and has that mean ε, and the sunlight is AM1.5G. The sphere is far smaller than the wavelength, and a value for a range is a mean over photon energy.", "The lowest plasmon is taken as the first energy at which ε₁ rises through zero with an ε₂ under 2, or under 5 if that zero is sharp. The strongest peak of energy loss can lie far higher. Over 8 eV ε₁ often grazes zero, so the plasmon can be many eV wide, and another zero could have counted. Its energy hasn't been tested against measurement.", "The remaining notes are on the crystal's structure and ground state.", "A real form can lie above another if it is made at high pressure or temperature. DFT can also misrank two forms, as r²SCAN puts rutile above anatase, and hcp Co above bcc.", "r²SCAN puts the magnetic metals Cr, Fe and Co too low in energy beside many of their compounds, so one that has been made can seem unstable, most of all where that element is among its competing phases."], "structure": {"cell": {"a": 5.108, "c": 4.245}, "sites": [["Cr", "8h", 0.1659, 0.6659, 0], ["B", "4a", 0, 0, 0.25]], "relaxed_in": "r²SCAN", "starting_structure": "a measured one from the Crystallography Open Database"}, "values": {"unscreened_plasma_energy_of_free_electrons_eV": 4.28, "least_unscreened_plasma_energy_over_polarisations_eV": 3.57, "polarisation_of_plasmon_and_onset": "along c", "lowest_plasmon_eV": 9.04, "interband_onset_eV": null, "reflectance_percent": {"450 nm": 57, "550 nm": 57, "633 nm": 63, "650 nm": 64}, "permittivity_at_633_nm": {"ε1": -3.4, "ε2": 34}, "interband_ε2": {"0.5 eV": 65, "0.75 eV": 38, "1 eV": 32, "1.25 eV": 33, "1.5 eV": 46, "2 eV": 31, "3 eV": 22, "5 eV": 12}, "plasmonic_quality_−ε1/ε2_at_633_nm": 0.1, "colour_CIELAB": {"L*": 81, "a*": 3, "b*": 1, "C*": 3}, "sunlight_absorbed_by_an_opaque_piece_percent": 39, "daylight_through_a_10_nm_film_percent": 16, "width_of_hyperbolic_range_eV": 0.0, "absorption_of_a_small_sphere_in_water_um2_per_um3": {"400 to 700 nm": 9.8, "700 to 1350 nm": 3.3}, "mean_interband_ε2_from_800_to_2500_nm": 39}, "ground_state": {"method": "r²SCAN", "program": "dft", "energy_above_hull_meV_per_atom": 66, "magnetic_order": "none"}, "notes_on_the_results": {"notes": ["The free electrons' plasma energy is 4.28 eV (3.6 across c and 5.4 along c). The plasmon is given for light polarised along c, where the crystal conducts best. That polarisation's ε₁ first rises through zero at 1.12 eV, but with an ε₂ of 20 that is too damped to count as a plasmon. The lowest zero that is sharp, or has little loss, is the plasmon at 9.04 eV.", "Up to 8 eV, the mean ε₂ of the transitions between bands has a local peak of 47 at 1.6 eV. For light polarised along c, the ε₂ of the transitions between bands is already over 1 at 0.3 eV, the lowest energy that is looked at, so no onset is given. A clear window, in which it stays under 1 just above the plasmon, is looked for only where the plasmon lies under 5 eV.", "At 633 nm, depending on the polarisation, it reflects 66% across c and 57% along c, a contrast of 8 points by the unrounded values.", "The absorption of a small sphere of it in water has no strong, clear peak between 0.5 and 5 eV, but rises to 40 μm² per μm³ by 5 eV. The sphere's plasmon needs ε₁ near −3.5 and a small ε₂.", "From 2.02 eV to 2.70 eV, ε₁ is negative for one polarisation and positive for another, and that is the widest of several such stretches. But to count as hyperbolic it has to be larger in size than ε₂ in both, and no such range is 0.05 eV wide. Within that stretch it comes nearest at 2.10 eV, where ε is −5.1 + 32i across c and 3.1 + 19i along c.", "The remaining notes are on the crystal's structure and ground state.", "Another structure of this formula, one from the Materials Project in space group Fddd, lies 7 meV per atom below the crystal."]}, "run_times": {"this_property": ["r²SCAN single point with independent-particle optics (6 atoms, 1,008 k-points, 40 empty bands): 12 min on 4 vCPUs (AMD EPYC)."]}}